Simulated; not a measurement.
{"formula": "U2Co2In", "space_group": "P4/mbm", "property": "surface energy and work function", "of": {"face": "(1 1 0)", "termination": "half a plane of In, with U at 0.92 Å beneath it as cut"}, "method": {"name": "r²SCAN on a slab", "program": "dft", "known_error": "In our r²SCAN tests on four faces of Fe and Ni, work functions were 0.25 to 1.0 eV too low, and Fe's mean surface energy matched measurement; other magnets' are untested."}, "notes": ["The slab was started in the crystal's magnetic order, and no other was tried at the face.", "Its f electrons can settle in other orbitals than the crystal's, which isn't checked directly. In our tests that moved a metal's surface energy by about 0.1 J/m², and made an oxide's far too high.", "The surface stress is rough: in our test on one face of a metal, it went from 0.8 to 1.9 N/m with the mesh and the thickness.", "The moments are sizes, for each element's outermost atoms, however deep those lie. Each is within a sphere whose radius is about 0.4 of its atom's shortest bond, so a change in that bond at the face changes the value by that alone.", "The cut leaves half of one plane on each side, and a face that ends in a whole plane can have very different values.", "The cut breaks 22.4 U–In (3.26 Å), 11.2 Co–In (2.88 Å) and 11.2 U–Co (2.69 Å) bonds per nm², for the two new faces together.", "The slab is bare and stoichiometric. A learned potential (PET-OMat) chose its cut and starting positions, from which r²SCAN relaxed it, with its middle held. A reconstruction may have been missed, and no other thickness was tried.", "The values leave out spin–orbit coupling.", "The remaining notes are on the crystal's structure and ground state.", "r²SCAN puts the magnetic metals Cr, Fe and Co too low in energy beside many of their compounds, so one that has been made can seem unstable, most of all where that element is among its competing phases.", "A partly filled 5f shell has several states in r²SCAN, and a calculation can end in one that is up to 0.1 eV per atom above the lowest, with another gap and another ranking of the magnetic orders. In our tests, r²SCAN's volumes for metals with moments on uranium ran from 4% too small to 7% too large.", "DFT can miss strong correlation in the 5f bands of uranium, so the real states at the Fermi level may be quite different.", "r²SCAN can give a metal moments that are too large, or that the real one lacks, and can choose the wrong order."], "caution": "Some of these results are doubtful; see the notes after them.", "structure": {"cell": {"a": 7.436, "c": 3.39}, "sites": [["U", "4g", 0.1625, 0.6625, 0], ["Co", "4h", 0.3615, 0.8615, 0.5], ["In", "2b", 0, 0, 0.5]], "relaxed_in": "r²SCAN", "starting_structure": "a calculated one from the Materials Project", "slab": {"atoms": 20, "thickness_A": 10.5, "surface_cell": {"a": 3.39, "b": 10.52, "gamma": 90.0}}}, "values": {"surface_energy_J_per_m2": 1.46, "work_function_eV": 3.69, "tensile_surface_stress_averaged_over_directions_N_per_m": 1.9, "outer_atoms_move_out_from_slab_middle_A": {"In": 0.1}, "moment_within_spheres_of_topmost_atoms_μB": {"U": 2.45, "Co": 0.82}, "their_moment_within_spheres_in_the_crystal_μB": {"U": 1.89, "Co": 0.94}}, "ground_state": {"method": "r²SCAN", "program": "dft", "energy_above_hull_meV_per_atom": 97, "magnetic_order": "ferrimagnetic"}, "notes_on_the_results": {"notes": ["Those differ slightly, which adds to the error of any difference between the runs, and can by itself fail a check.", "Another cut of this face gives 1.52 J/m², as the mean of its two sides.", "Another cut of this face, which the learned potential puts about as low or lower, wasn't calculated to the end or failed a check.", "The remaining notes are on the crystal's structure and ground state.", "The ground state's moments on uranium are the spins alone, without the orbital moments that spin–orbit coupling brings. The real moments on uranium, and their order, may be quite different, and in many such metals they vanish."]}, "run_times": {"this_property": ["The learned potential PET-OMat, first guess at the structure, which DFT may not use (10 atoms): 16 s on 4 vCPUs (Intel Xeon).", "The learned potential PET-OMat, screening and relaxations of candidate slabs, 3 runs (at most 96 atoms): from 64 s (1 face) to 3.2 min (10 faces) on 16 vCPUs (AMD EPYC), summing to 5.8 min.", "r²SCAN relaxation in a fixed cell (50 atoms, 20 k-points, spin-polarised, cell with vacuum, 10 steps): 12 min on 16 vCPUs (Intel Xeon).", "r²SCAN single point, 4 runs (spin-polarised): from 26 s (10 atoms, 1,152 k-points) to 8.9 min (50 atoms, 48 k-points, cell with vacuum) on 16 vCPUs, summing to 12 min.", "r²SCAN relaxation in a fixed cell, 3 runs (20 atoms, spin-polarised, cell with vacuum): from 21 min (55 k-points, 6 steps) to 47 min (44 k-points, 8 steps) on 16 vCPUs (Intel Xeon), summing to 96 min.", "r²SCAN single point (20 atoms, 128 k-points, spin-polarised, cell with vacuum): 15 min on 32 vCPUs (Intel Xeon).", "r²SCAN single point, 2 runs (20 atoms, 96 k-points, spin-polarised, cell with vacuum): 6.9 to 36 min each on 16 vCPUs.", "r²SCAN relaxation in a fixed cell, with its SCF unconverged, 2 runs (40 atoms, 33 k-points, spin-polarised, cell with vacuum): 29 min and 2.8 h (4 steps) on 16 vCPUs (Intel Xeon).", "r²SCAN relaxation in a fixed cell, out of memory (40 atoms, 33 k-points, spin-polarised, cell with vacuum): 2 s on 32 vCPUs (Intel Xeon).", "r²SCAN relaxation in a fixed cell, unfinished (40 atoms, 22 k-points, spin-polarised, cell with vacuum): 5.0 h on 16 vCPUs (Intel Xeon).", "Together these used 186 vCPU-hours.", "These runs were for 6 cuts of its faces together."]}}